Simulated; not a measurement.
{"formula": "IrI4", "space_group": "C2/m", "property": "Bader charges", "method": {"name": "r²SCAN+rVV10, with Bader's analysis of the density", "program": "our DFT code", "known_error": "In our tests on over 100 crystals, our DFT code's and VASP's mean charges of an element differed by 0.01 e in the median, and by about 0.3 e at most, in perchlorates, where our DFT code's match a calculation with all the electrons."}, "notes": ["Sites are numbered by element in the order of the structure's list, and are given only where an element's atoms differ by 0.05 e or more.", "A Bader charge is not an oxidation state: in a salt it's usually smaller, and in an alloy it also counts how the atoms share the space.", "Our own script averages the atoms' charges, and gives any maximum of the density on a bond between two like atoms of a non-metal or metalloid to those atoms.", "The values leave out spin–orbit coupling.", "The remaining notes are on the crystal's structure and ground state.", "In our tests on compounds of Rh, Ir, Pd, Pt or Au with oxygen or a halogen, the gap in r²SCAN+rVV10 was typically 30 to 50% narrower than HSE06's, which may itself be too wide.", "With spin–orbit coupling a gap in r²SCAN+rVV10 is usually too narrow, so it needn't be nearer the real one than the gap without."], "values": {"mean_charges_e": {"Ir": 0.16, "I": -0.04}, "charges_of_unlike_sites_e": {"I1": -0.08, "I2": -0.02, "I3": -0.03}, "mean_basin_volumes_Å3": {"Ir": 18.4, "I": 40.3}}, "structure": {"cell": {"a": 6.776, "b": 11.913, "c": 11.243, "beta": 105.22}, "sites": [["Ir", "4g", 0, 0.1658, 0], ["I", "4i", 0.0802, 0, 0.3983], ["I", "4i", 0.2196, 0, 0.1325], ["I", "8j", 0.2375, 0.3197, 0.1401]], "relaxed_in": "r²SCAN+rVV10", "starting_structure": "a calculated one from the Alexandria database"}, "ground_state": {"method": "r²SCAN+rVV10", "program": "our DFT code", "energy_above_hull_meV_per_atom": 55, "magnetic_order": "none"}, "notes_on_the_results": {"notes": ["The basins leave out 18% of the cell, where the density is under 0.001 electrons per bohr³."]}, "run_times": {"this_property": ["Our DFT code, r²SCAN+rVV10 single point with Bader charges (10 atoms, 96 k-points): 7 s on 16 vCPUs (AMD EPYC)."]}}